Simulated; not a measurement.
{"formula": "K3Ca2H7", "space_group": "I4/mmm", "property": "effective masses", "method": {"name": "r²SCAN without spin–orbit coupling or phonons, as the bare bands' conductivity masses, averaged over each edge's carriers at 300 K", "program": "The DFT code and BoltzTraP2 26.3.1", "known_error": "We have no test on bands as narrow as its holes', whose masses depend strongly on the functional, and whose real carriers often hop as small polarons, while in our tests the electrons' masses of 12 semiconductors were 8% off HSE06's."}, "notes": ["A carrier's mass is the harmonic mean over directions.", "The distance to the next band is the least at one k-point, among the states within 0.1 eV of the edge.", "Values are capped at 50 mₑ. A heavier mass is only rough, and the interpolation's noise can make it far too light.", "Coordinates of k are in the reciprocal axes of the conventional cell.", "The remaining notes are on the crystal's structure and ground state.", "The gap in r²SCAN is typically 20 to 30% too narrow, by our tests."], "values": {"electron_mass_mₑ": 0.85, "electron_masses_by_direction_mₑ": {"in the ab plane": 0.57, "along c": "over 50"}, "electron_density_of_states_mass_mₑ": 1.7, "effective_density_of_conduction_states_at_300_K_per_cm3": 5.7e+19, "conduction_bottom_at": "zone-boundary point k = (0.5, 0.5, 0.5)", "distance_to_the_next_conduction_band_eV": 0.45, "hole_mass_mₑ": 8.9, "hole_masses_by_direction_mₑ": {"in the ab plane": 7.5, "along c": 14}, "hole_density_of_states_mass_mₑ": 21, "effective_density_of_valence_states_at_300_K_per_cm3": 2.4e+21, "valence_top_at": "near k = (0.38, 0, 1)", "distance_to_the_next_valence_band_eV": 0.01}, "structure": {"cell": {"a": 4.427, "c": 23}, "sites": [["K", "2a", 0, 0, 0], ["K", "4e", 0, 0, 0.1872], ["Ca", "4e", 0, 0, 0.4024], ["H", "2b", 0, 0, 0.5], ["H", "4e", 0, 0, 0.3036], ["H", "8g", 0, 0.5, 0.0964]], "relaxed_in": "r²SCAN", "starting_structure": "a calculated one, made by putting other elements into a structure from the Materials Project or the Crystallography Open Database and relaxing it with the learned potential PET-OMat"}, "ground_state": {"method": "r²SCAN", "program": "dft", "energy_above_hull_meV_per_atom": 32, "magnetic_order": "none"}, "notes_on_the_results": {"notes": ["Electrons, whose edge lies at the zone-boundary point k = (0.5, 0.5, 0.5): 0.57 mₑ in the ab plane and 83 along c, with a harmonic mean of 0.85. Their density-of-states mass, with all bands and valleys, is 1.73 mₑ. At the edge's own wavevector, the next band lies 0.50 eV higher. Among the states within 0.1 eV of the edge, that vertical distance falls to about 0.45 eV."]}, "run_times": {"this_property": ["r²SCAN single point with band energies, 3 runs (12 atoms, 49 k-points): from 4 s (bands at 1 k-point) to 13 s (bands at 35 k-points) on 4 vCPUs, summing to 25 s.", "r²SCAN single point with band energies, 4 runs (12 atoms, 49 k-points): from 10 s to 14 s (both of those: bands at 320 k-points) on 16 vCPUs (Intel Xeon), summing to 48 s.", "BoltzTraP2, band interpolation and Boltzmann transport (12 atoms, 8 bands, 461 irreducible k-points): 15 s on 4 vCPUs (AMD EPYC).", "Together these used 15 vCPU-minutes."]}}